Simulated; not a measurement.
{"formula": "Au2(Se2O5)(SeO3)2", "space_group": "C2/c", "property": "point defect", "of": {"defect": "N on O's site", "site": ["O", "8f", 0.0966, 0.0102, 0.499]}, "method": {"name": "HSE06 supercell at one k-point, with the atoms held where r²SCAN left them after a search in PBEsol, and corrected for its size", "program": "VASP 6.6.1, with our DFT code for the band gap and the permittivities, and pydefect 0.10.1 for the correction"}, "notes": ["Only the nearest neighbours are listed, so longer bonds may be left out.", "The remaining notes are on the crystal's structure and ground state.", "In our tests on compounds of Rh, Ir, Pd, Pt or Au with oxygen or a halogen, the gap in r²SCAN was typically 30 to 50% narrower than HSE06's, which may itself be too wide."], "caution": "Some of these results are doubtful; see the notes after them.", "structure": {"cell": {"a": 20.503, "b": 4.189, "c": 13.412, "beta": 115.25}, "sites": [["Au", "4a", 0, 0, 0], ["Au", "4c", 0.25, 0.25, 0], ["Se", "8f", 0.0757, 0.2509, 0.2486], ["Se", "8f", 0.1675, 0.2377, 0.5877], ["O", "4e", 0, 0.0173, 0.25], ["O", "8f", 0.0342, 0.3575, 0.1096], ["O", "8f", 0.0966, 0.0102, 0.499], ["O", "8f", 0.1285, 0.0451, 0.7537], ["O", "8f", 0.1772, 0.4122, 0.4777], ["O", "8f", 0.2337, 0.0501, 0.1243]], "relaxed_in": "r²SCAN", "starting_structure": "a measured one from the Crystallography Open Database"}, "values": {"host_band_gap_eV": 2.98, "stable_charges": [3, 2, 0, -1], "further_charges_may_be_stable": true, "transition_levels": [{"charges": "+3/+2", "above_valence_band_eV": 0.53, "below_conduction_band_eV": 2.45}, {"charges": "+2/0", "above_valence_band_eV": 0.85, "below_conduction_band_eV": 2.13}, {"charges": "0/-1", "above_valence_band_eV": 2.35, "below_conduction_band_eV": 0.63}]}, "ground_state": {"method": "r²SCAN", "program": "our DFT code", "energy_above_hull_meV_per_atom": 0, "magnetic_order": "none"}, "notes_on_the_results": {"notes": ["Charges from +3 to −1 were calculated, in a supercell of 102 atoms whose images lie 12.0 Å apart. There, at one mean-value k-point, away from Γ, VASP relaxed 19 defect structures with PBEsol, and then, with r²SCAN, the best at each charge that the defect held. A relaxation stops, often at its first step in the second functional, once it is predicted to gain under 4 meV more in the first or 8 meV in the second, and that gain is counted. One that runs out of steps may have up to 50 meV left. The size correction (after Kumagai and Oba) uses a static permittivity of 5.4 to 10.7 by axis. Of three sites it is on the one that is lowest at a charge of −1, by 0.26 and 0.83 eV in PBEsol. Its other charges were started only there, and on another site its levels may differ. Of the six sites that O has, only three were calculated.", "VASP then ran HSE06 on five of the defect's structures and on the perfect cell, with the atoms held. Those are the states that were stable in r²SCAN or might become so, and the hybrid hasn't tested any other charge. The valence-band top is the perfect cell's highest level, moved by r²SCAN's step from its k-point to the true top, and the gap of 3.0 eV is HSE06's by our DFT code. These values leave out spin–orbit coupling, which widens the ground state's gap by 0.05 eV.", "As the Fermi level rises through the gap, the defect's charge goes from +3 to +2, then 0, then −1. (+3/+2) lies 0.53 eV above the valence-band top and 2.45 eV below the conduction-band bottom. (+2/0) lies 0.85 eV above the valence-band top and 2.13 eV below the conduction-band bottom. It takes more than one electron at once, but there the charge +1 lies 0.09 eV higher, so near that a negative U isn't shown. (0/−1) lies 2.35 eV above the valence-band top and 0.63 eV below the conduction-band bottom.", "Counting from the valence-band top, the study from r²SCAN's energies, in the same gap, has (+3/+2) at 0.55 eV; (+2/0) at 0.83 eV; (0/−1) at 2.28 eV.", "At a charge of −1, it has 1 Se at 1.73 Å and 1 Au at 1.97 Å, where O had 1 Se at 1.72 Å and 1 Au at 1.99 Å. At a charge of 0, with one unpaired electron and 79% of the atoms' spin on one N, it has 1 Se at 1.85 Å and 1 Au at 1.95 Å, where O had 1 Se at 1.72 Å and 1 Au at 1.99 Å. At a charge of +2, with one unpaired electron and 80% of the atoms' spin on one Au and one O, it has 1 O at 1.19 Å and 1 Au at 2.01 Å, where O had 1 Se at 1.72 Å and 1 Au at 1.99 Å (of which 1 Se is now 2.23 Å away), and lies 1.0 Å off the site, and one O atom has moved 1.4 Å off its site. At a charge of +3, it has 1 O at 1.18 Å and 1 Au at 2.00 Å, where O had 1 Se at 1.72 Å and 1 Au at 1.99 Å (of which 1 Se is now 2.24 Å away), and lies 1.2 Å off the site, and one O atom has moved 1.6 Å off its site.", "At a charge of +2, HSE06 leaves a force of 1.3 eV/Å, net of any in the perfect cell, on an atom, so that state might gain up to some tenths of an eV by relaxing.", "Not every starting structure settled in the search for a distortion that traps a hole at a charge of −1, so a lower state at a charge of 0 may have been missed.", "HSE06 often makes so wide a gap too narrow, by a few tenths of an eV or, in the widest, by over 2 eV, so levels may lie further from one edge or both than is given, and one just inside the true gap may be missed."], "on_the_method": {"known_error": "Only two deep acceptors' levels were checked, which were 0.06 and 0.13 eV deeper than measured."}}, "run_times": {"this_property": ["Our DFT code, r²SCAN single point (34 atoms, 24 k-points): 18 s on 4 vCPUs (AMD EPYC).", "Our DFT code, HSE06 single point with band energies (34 atoms, 24 k-points, bands at 3 k-points): 4.2 min on 32 vCPUs (AMD EPYC).", "Our DFT code, r²SCAN single point with band energies (34 atoms, 48 k-points, bands at 4 k-points): 16 s on 16 vCPUs (AMD EPYC).", "Our DFT code, r²SCAN DFPT Γ-point phonons, permittivity and Born charges with their ground state (34 atoms, 40 k-points, further k-points of its own for the field's response): 3.6 min on 16 vCPUs (AMD EPYC).", "pydefect, finite-size charge corrections, 32 runs: 2 to 4 s each on 4 vCPUs, summing to 84 s.", "Its runs, timed or not, include those on the perfect crystal, and the semilocal search for the defect's structures."]}}